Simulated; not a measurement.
{"title": "Oxidant's insertion, on α-cristobalite SiO₂(101) with 4.9 single silanols per nm²: first Zr(MeCp)₂Me(OMe) binds at O–H and loses Me as CH₄; and in this step O₃ adds across a C–C bond of the grafted group's MeCp", "sort": "oxidant's insertion", "process": "Steps of this sort occur in a co-reactant's half-cycle of atomic layer deposition. These molecules and this surface are one of many combinations that were calculated for comparison, and need not be a working process.", "equation": "O–Zr(MeCp)₂(OMe)* + O₃ → O–Zr(MeCp)(OMe)(MeCpO₃)*", "notation": "A star marks what is bound to the surface. The atoms before a grafted atom count the surface's hydrogens that its ligands have taken, and it may be bonded to more. MeCp is methylcyclopentadienyl, Me is methyl and OMe is methoxo.", "surface": "α-cristobalite SiO₂(101) with 4.9 single silanols per nm², carrying the product of O–H* + Zr(MeCp)₂Me(OMe) → O–Zr(MeCp)₂(OMe)* + CH₄. Its Zr atom is bonded to one O of the face's own", "molecules": ["Zr(MeCp)₂Me(OMe), methoxo(methyl)bis(methylcyclopentadienyl)zirconium", "O₃, ozone"], "series": [{"series": "on α-cristobalite SiO₂(101) with 4.9 single silanols per nm²: first M(MeCp)₂Me(OMe) binds at O–H and loses Me as CH₄; and in this step O₃ adds across a C–C bond of the grafted group's MeCp", "what_changes": "the central atom M", "here": "Zr"}], "method": {"slab": "The slab was cut from the bulk crystal, with two sheets of tetrahedra. Its lowest layers are held at the bulk's places, and their cut bonds are capped with H. Its top was annealed with the learned potential PET-MAD-S 1.6, and r²SCAN+rVV10 then chose among several forms. The cell has r²SCAN+rVV10's own lattice constants. For this record DFT relaxed all but the 40 held atoms of the slab's 143 (ZrSi₃₂C₁₃H₃₂O₆₅), in a periodic cell of 12.86 by 12.86 Å at 99° (1.63 nm²) that is 25 Å high.", "dft": "Plane-wave PAW DFT in our DFT code, with a cutoff of 540 eV (around which the plane waves fade out), the Γ point alone, Gaussian smearing of 0.01 eV and a dipole correction. Each gas is one molecule in a box, at the same cutoff. Structures were converged on r²SCAN+rVV10's own forces, to 0.03 eV/Å unless a doubt says otherwise, by our optimiser, in which a learned potential only chooses the next point. Each energy is then a single point with a search for lower electronic states, magnetic ones included. The values in HSE06-D3(BJ), rev-vdW-DF2 and RPBE are such single points on r²SCAN+rVV10's structures, and not those methods' own minima or saddles. RPBE has no dispersion term, so can put a state that dispersion binds, as it does a large adsorbed molecule, far too high. The values on a finer k-mesh are single points on the same structures. VASP 6.6.1 repeated r²SCAN+rVV10's single points, with its own PAW datasets and a cutoff of 600 eV.", "search": "Paths were searched with the potential PET-MAD (PET-MAD-S 1.6, learned from r²SCAN without spin), with D3(BJ) added. From 5 choices of reacting atoms it relaxed 245 poses with the bonds half made, tried to climb from 33 of them to saddles, and drove the bonds from 20 other starts, and found 14 paths, repeats included. A second learned potential made 147 further searches for saddles and relaxed 200 poses of the adsorbed gas. 6 of the lowest paths were then tried in DFT. The record gives one that runs downhill from the gas if there is one, and otherwise the lowest, preferring those without side reactions. Each saddle has a negative curvature in DFT, and was followed down on both sides. A lower path, or another reaction altogether, may exist. Any barrier between the gas and the path's start wasn't searched for in DFT.", "clusters": "A value “on a cluster” is the slab's in HSE06-D3(BJ), plus the named method's less HSE06-D3(BJ)'s on C10H12O5Zr, which is cut from each structure around the reacting atoms, with H on its 4 cut bonds. A gas is its own cluster. Those runs are our DFT code's, all-electron and scalar-relativistic, with the functionals in x2c-TZVPPall with added diffuse functions, and with no counterpoise correction. Whatever the cluster leaves out, such as most of a molecule's binding by dispersion, stays the hybrid's.", "zero_point_terms": "They are harmonic, from the vibrations of 12 atoms at and around the reacting bonds, with all the others held. Each is for r²SCAN+rVV10's own states, and needn't suit a method whose value is between others."}, "known_errors": ["This sort of step hasn't been checked against measurements. Where 17 of our saddles' energies from the gas were set against experiments, mostly for small molecules on silicon and metals, r²SCAN+rVV10 was off by 0.38 eV on average (70% of their mean size), and too low in 16. On the same structures the error was 0.30 eV (55%) in rev-vdW-DF2, 0.28 eV (51%) in RPBE.", "In 97 random steps of this kind, searched with one potential, a second search with twice the tries found a path more than 0.1 eV lower, or one with no barrier, in 16, where barriers averaged 0.9 eV. Three slower ones hadn't ended, and neither search can find a mechanism that wasn't among its routes.", "On our structures, mostly of non-metals, VASP's single points repeated 133 of r²SCAN+rVV10's barriers to 0.008 eV on average (1% of their mean size), and 159 reaction energies to 0.012 eV (1%). A finer k-mesh moved such values by under 0.01 eV on average (under 1%), and by 0.17 eV at most.", "Energies are electronic ones, extrapolated to no smearing, with no zero-point, thermal or entropy terms and no spin–orbit coupling. They hold for this slab and coverage, and the slab's size wasn't varied for this case."], "doubts": ["Ozone is partly a diradical, which one determinant describes poorly, so its barriers are less sure than the others'.", "Some of these results are doubtful; see the notes after them."], "reacting_bonds": {"site_and_mechanism": "across two of the ring's carbons", "bonds_to_form": ["C117–O144", "C118–O146"], "bonds_free_to_break_or_stay": ["Zr112–C117", "Zr112–C118"]}, "outcome": "Two saddles were found on the path.", "values": [{"quantity": "barrier", "definition": "The energy of saddle 2 less that of intermediate 1. It's the path's largest rise from a minimum to a later saddle. In RPBE, another of the path's saddles or minima gives a larger value, which is the one given.", "eV": {"r²SCAN+rVV10": 0.08, "HSE06-D3(BJ)": 0.08, "rev-vdW-DF2": 0.1, "RPBE": 0.24, "ωB97M-V on a cluster": -0.08, "r²SCAN+rVV10 on a finer k-mesh": 0.08, "r²SCAN+rVV10 in VASP": 0.08}, "agreement": "The slab's 3 methods with dispersion span 0.02 eV. ωB97M-V on a cluster has the opposite sign to r²SCAN+rVV10.", "zero_point_term_to_add_eV": {"r²SCAN+rVV10": 0.0}}, {"quantity": "saddle's energy from the gas", "definition": "The energy of saddle 1 less that of the reactants apart. It's negative where the saddle lies below the gas's level. In rev-vdW-DF2 and RPBE, another of the path's saddles or minima gives a larger value, which is the one given.", "eV": {"r²SCAN+rVV10": -0.6, "HSE06-D3(BJ)": -0.16, "rev-vdW-DF2": -0.55, "RPBE": 0.04, "ωB97M-V on a cluster": null, "r²SCAN+rVV10 on a finer k-mesh": -0.6, "r²SCAN+rVV10 in VASP": -0.61}, "agreement": "The slab's 3 methods with dispersion agree on the sign, and span 0.44 eV, or 73% of r²SCAN+rVV10's value. RPBE, without dispersion, has the opposite sign to r²SCAN+rVV10.", "zero_point_term_to_add_eV": {"r²SCAN+rVV10": 0.05}}, {"quantity": "reverse barrier", "definition": "The energy of saddle 1 less that of the path's end. It's the largest such rise on the way back from the path's end. In rev-vdW-DF2 and RPBE, another of the path's saddles or minima gives a larger value, which is the one given.", "eV": {"r²SCAN+rVV10": 0.45, "HSE06-D3(BJ)": 0.89, "rev-vdW-DF2": 0.33, "RPBE": 0.39, "ωB97M-V on a cluster": null, "r²SCAN+rVV10 on a finer k-mesh": 0.45, "r²SCAN+rVV10 in VASP": 0.46}, "agreement": "The slab's 3 methods with dispersion span 0.56 eV, or 124% of r²SCAN+rVV10's value.", "zero_point_term_to_add_eV": {"r²SCAN+rVV10": -0.06}}, {"quantity": "largest rise", "definition": "Each method's own largest rise from one state to a later one, between the reactants and the products, among the states that it calculated. In r²SCAN+rVV10 it's from intermediate 1 to saddle 2.", "eV": {"r²SCAN+rVV10": 0.08, "HSE06-D3(BJ)": 0.08, "rev-vdW-DF2": 0.1, "RPBE": 0.24, "ωB97M-V on a cluster": 0.0, "r²SCAN+rVV10 on a finer k-mesh": 0.08, "r²SCAN+rVV10 in VASP": 0.08}, "agreement": "The slab's 3 methods with dispersion span 0.02 eV.", "zero_point_term_to_add_eV": {"r²SCAN+rVV10": 0.0}}, {"quantity": "adsorption energy", "definition": "The energy of intermediate 1 less that of the reactants apart. It's negative where the gas binds. The value includes a change of the surface's own, in which Zr112–C118 parted. Only places near the reacting sites were searched.", "eV": null, "withheld_because": ["That state lies past the highest saddle, and already has the step's C–O bond."]}, {"quantity": "reaction energy", "definition": "The energy of the path's end less that of the reactants apart. It's negative where the step releases energy. The product is the minimum in which this path ends, and may not be the lowest.", "eV": {"r²SCAN+rVV10": -1.05, "HSE06-D3(BJ)": -1.05, "rev-vdW-DF2": -0.88, "RPBE": -0.35, "ωB97M-V on a cluster": null, "r²SCAN+rVV10 on a finer k-mesh": -1.05, "r²SCAN+rVV10 in VASP": -1.08}, "agreement": "The slab's 3 methods with dispersion agree on the sign, and span 0.17 eV, or 16% of r²SCAN+rVV10's value. RPBE, without dispersion, has the same sign as r²SCAN+rVV10.", "zero_point_term_to_add_eV": {"r²SCAN+rVV10": 0.12}}, {"quantity": "reaction energy to the lowest product found", "definition": "The same equation's energy, to the lowest product of a separate search over sites and conformers, which a learned potential proposed and DFT relaxed. No path to that product was calculated. This case's series take this value. Its route or site, before it relaxed: across two of the ring's carbons. In it Zr112 is bonded to O105, O140, C118, C129, C127, C130, C126 and C131; C116 is bonded to H123, O144, C114 and C117; C117 is bonded to H124, O146, C118 and C116; O144 is bonded to O145 and C116; O146 is bonded to C117 and O145.", "eV": {"r²SCAN+rVV10": -1.13, "HSE06-D3(BJ)": -1.24, "rev-vdW-DF2": -0.97, "RPBE": -0.72, "r²SCAN+rVV10 on a finer k-mesh": -1.13, "r²SCAN+rVV10 in VASP": -1.16}, "agreement": "The slab's 3 methods with dispersion agree on the sign, and span 0.27 eV, or 24% of r²SCAN+rVV10's value. RPBE, without dispersion, has the same sign as r²SCAN+rVV10."}], "rate_constants": {"about": "log₁₀ of rates in s⁻¹ over one saddle at one site, by harmonic transition-state theory. Each takes its method's energies, and r²SCAN+rVV10's quantum vibrations of the atoms that the zero-point terms cover, with those under 50 cm⁻¹ raised to that. The spread is that of the methods with dispersion. It isn't the whole error, since tunnelling, other paths, anharmonic motion and the other atoms' entropy are left out. None is given where a barrier is too low for the theory, or from a molecule that the method binds by under 3kT. They haven't been checked against measurements, and aren't rates of growth or etching.", "tables": [{"of": "From the gas over saddle 1. It's for a free site and an ideal gas at 1 Torr, and holds while adsorbed molecules mostly desorb again. None is given where they would mostly fill the site. In rev-vdW-DF2 and RPBE another saddle or minimum gives a larger rise, so there the step is probably slower.", "rates": [{"celsius": 100, "log10_per_second": {"r²SCAN+rVV10": null, "HSE06-D3(BJ)": 1.9, "rev-vdW-DF2": null, "RPBE": 0.8}}, {"celsius": 200, "log10_per_second": {"r²SCAN+rVV10": null, "HSE06-D3(BJ)": 1.7, "rev-vdW-DF2": null, "RPBE": 0.8}}, {"celsius": 300, "log10_per_second": {"r²SCAN+rVV10": null, "HSE06-D3(BJ)": 1.5, "rev-vdW-DF2": null, "RPBE": 0.8}}, {"celsius": 400, "log10_per_second": {"r²SCAN+rVV10": 4.8, "HSE06-D3(BJ)": 1.5, "rev-vdW-DF2": 4.7, "RPBE": 0.8}, "spread_in_decades": 3.3}]}, {"of": "From intermediate 1 over saddle 2. The molecule can desorb instead, so this doesn't rank gases by how readily they react. In RPBE another saddle or minimum gives a larger rise, so there the step is probably slower.", "rates": [{"celsius": 100, "log10_per_second": {"r²SCAN+rVV10": 11.5, "HSE06-D3(BJ)": 11.5, "rev-vdW-DF2": 11.3, "RPBE": null, "ωB97M-V on a cluster": null}}, {"celsius": 200, "log10_per_second": {"r²SCAN+rVV10": 11.8, "HSE06-D3(BJ)": 11.8, "rev-vdW-DF2": 11.6, "RPBE": null, "ωB97M-V on a cluster": null}}, {"celsius": 300, "log10_per_second": {"r²SCAN+rVV10": 11.9, "HSE06-D3(BJ)": 11.9, "rev-vdW-DF2": 11.8, "RPBE": null, "ωB97M-V on a cluster": null}}, {"celsius": 400, "log10_per_second": {"r²SCAN+rVV10": 12.0, "HSE06-D3(BJ)": 12.0, "rev-vdW-DF2": 11.9, "RPBE": null, "ωB97M-V on a cluster": null}}]}, {"of": "Backwards from the path's end over saddle 1. In rev-vdW-DF2 and RPBE another saddle or minimum gives a larger rise, so there the step is probably slower.", "rates": [{"celsius": 100, "log10_per_second": {"r²SCAN+rVV10": 7.6, "HSE06-D3(BJ)": 1.7, "rev-vdW-DF2": 9.8, "RPBE": 10.0}, "spread_in_decades": 8.1}, {"celsius": 200, "log10_per_second": {"r²SCAN+rVV10": 8.8, "HSE06-D3(BJ)": 4.2, "rev-vdW-DF2": 10.6, "RPBE": 10.7}, "spread_in_decades": 6.4}, {"celsius": 300, "log10_per_second": {"r²SCAN+rVV10": 9.6, "HSE06-D3(BJ)": 5.8, "rev-vdW-DF2": 11.1, "RPBE": 11.2}, "spread_in_decades": 5.3}, {"celsius": 400, "log10_per_second": {"r²SCAN+rVV10": 10.2, "HSE06-D3(BJ)": 7.0, "rev-vdW-DF2": 11.5, "RPBE": 11.6}, "spread_in_decades": 4.5}]}]}, "notes": ["ωB97M-V on a cluster gave no energy for the arriving gas, the path's start and saddle 1. A closed shell or a doublet on the cluster can't stand for the slab's spin."], "states": {"about": "All of these are r²SCAN+rVV10's, unless a key names another method. An atom's number is its place in the cell, and a bonded neighbour is any atom within about 1.3 times the sum of the covalent radii, which at a saddle can be a mere contact. Energies count from the surface before the step, with any arriving gas far away. An imaginary wavenumber is from DFT's curvature along a direction that the optimiser's model gave, so its size is a lower limit. Stiff vibrations are the harmonic ones above 1300 cm⁻¹, of the atoms around the reacting bonds alone. Atoms' moments are Hirshfeld's. A slab's gap and edges are those of the whole thin slab at its k-points, surface states and underside included, so they aren't the material's own. Where a molecule has no bound empty level, its LUMO is a state of its box. The dipole is the whole cell's, and is positive where its positive end is on top.", "in_order": [{"state": "the surface before the step", "is": "a minimum", "lengths_Å": {"Zr112–C117": 2.52, "Zr112–C118": 2.52}, "stiff_vibrations_per_cm": [1351, 1416, 1450, 3201, 3204, 3224, 3239], "bonded_neighbours_Å": {"Zr112": "O105 2.01, O140 2.06, 10 C at 2.50 to 2.63", "C117": "H124 1.08, C118 1.41, C116 1.42, Zr112 2.52", "C118": "H125 1.08, C117 1.41, C113 1.42, Zr112 2.52"}, "bader_charges_e": {"Zr112": 2.33, "C117": -0.15, "C118": -0.16}, "gap_eV": {"r²SCAN+rVV10": 3.81, "HSE06-D3(BJ)": 4.63}, "band_edges_from_the_vacuum_eV": {"r²SCAN+rVV10": {"highest_filled": -5.46, "lowest_empty": -1.66}, "HSE06-D3(BJ)": {"highest_filled": -5.89, "lowest_empty": -1.26}}, "dipole_e_Å": 0.67}, {"state": "the arriving gas", "is": "a molecule of O₃", "bonded_neighbours_Å": {"O144": "O145 1.27", "O146": "O145 1.27"}, "bader_charges_e": {"O144": -0.1, "O146": -0.1}, "moments_muB": {"molecule": 0.0, "O144": 0.34, "O146": -0.34}, "homo_lumo_gap_eV": {"r²SCAN+rVV10": 2.37, "HSE06-D3(BJ)": 4.42}}, {"state": "the path's start", "is": "a minimum", "energy_eV": -0.62, "lengths_Å": {"C117–O144": 3.0, "C118–O146": 2.34, "Zr112–C117": 2.59, "Zr112–C118": 2.64}, "stiff_vibrations_per_cm": [1336, 1403, 1433, 3210, 3215, 3244, 3257], "bonded_neighbours_Å": {"Zr112": "O140 1.94, O105 2.00, 10 C at 2.53 to 2.66", "C117": "H124 1.08, C116 1.40, C118 1.43, Zr112 2.59", "C118": "H125 1.08, C113 1.42, C117 1.43, Zr112 2.64", "O144": "O145 1.36", "O146": "O145 1.27"}, "bader_charges_e": {"Zr112": 2.35, "C117": -0.11, "C118": -0.09, "O144": -0.44, "O146": -0.19, "sum over the atoms from the gas": -0.51}, "moments_muB": {"cell": 0.0, "O145": 0.17, "O146": 0.11}, "gap_eV": {"r²SCAN+rVV10": 0.74, "HSE06-D3(BJ)": 1.23}, "dipole_e_Å": 0.91}, {"state": "saddle 1", "is": "a saddle", "energy_eV": -0.6, "lengths_Å": {"C117–O144": 2.83, "C118–O146": 1.91, "Zr112–C117": 2.63, "Zr112–C118": 2.79}, "angles_deg": {"Zr112–C117–O144": 172, "Zr112–C118–O146": 158}, "imaginary_wavenumber_per_cm": 122, "stiff_vibrations_per_cm": [1322, 1392, 1451, 3208, 3215, 3227, 3275], "bonded_neighbours_Å": {"Zr112": "O140 1.92, O105 1.99, 10 C at 2.52 to 2.79", "C117": "H124 1.08, C116 1.39, C118 1.45, Zr112 2.63", "C118": "H125 1.08, C113 1.45, C117 1.45, Zr112 2.79", "O144": "O145 1.37", "O146": "O145 1.31"}, "bader_charges_e": {"Zr112": 2.35, "C117": -0.11, "C118": 0.02, "O144": -0.49, "O146": -0.23, "sum over the atoms from the gas": -0.65}, "gap_eV": {"r²SCAN+rVV10": 1.38, "HSE06-D3(BJ)": 1.78}, "dipole_e_Å": 0.95}, {"state": "intermediate 1", "is": "a minimum", "energy_eV": -0.73, "lengths_Å": {"C117–O144": 2.6, "C118–O146": 1.48, "Zr112–C117": 2.76, "Zr112–C118": 3.12}, "stiff_vibrations_per_cm": [1301, 1365, 1488, 3117, 3193, 3209, 3277], "bonded_neighbours_Å": {"Zr112": "O140 1.91, O105 1.98, 9 C at 2.50 to 2.80", "C117": "H124 1.08, C116 1.37, C118 1.51, Zr112 2.76", "C118": "H125 1.09, O146 1.48, C113 1.50, C117 1.51", "O144": "O145 1.39", "O146": "O145 1.44, C118 1.48"}, "bader_charges_e": {"Zr112": 2.36, "C117": -0.09, "C118": 0.39, "O144": -0.54, "O146": -0.46, "sum over the atoms from the gas": -1.05}, "gap_eV": {"r²SCAN+rVV10": 1.34, "HSE06-D3(BJ)": 2.14}, "dipole_e_Å": 0.99}, {"state": "saddle 2", "is": "a saddle", "energy_eV": -0.64, "lengths_Å": {"C117–O144": 2.04, "C118–O146": 1.46, "Zr112–C117": 2.87, "Zr112–C118": 3.05}, "angles_deg": {"Zr112–C117–O144": 173, "Zr112–C118–O146": 157}, "imaginary_wavenumber_per_cm": 170, "stiff_vibrations_per_cm": [1306, 1352, 1404, 3097, 3199, 3210, 3221], "bonded_neighbours_Å": {"Zr112": "O140 1.91, O105 2.01, 9 C at 2.50 to 2.87", "C117": "H124 1.08, C116 1.40, C118 1.53, Zr112 2.87", "C118": "H125 1.09, O146 1.46, C113 1.51, C117 1.53", "O144": "O145 1.39", "O146": "O145 1.44, C118 1.46"}, "bader_charges_e": {"Zr112": 2.35, "C117": 0.01, "C118": 0.42, "O144": -0.47, "O146": -0.49, "sum over the atoms from the gas": -1.0}, "gap_eV": {"r²SCAN+rVV10": 2.13, "HSE06-D3(BJ)": 2.97}, "dipole_e_Å": 0.79}, {"state": "the path's end", "is": "a minimum", "energy_eV": -1.05, "lengths_Å": {"C117–O144": 1.46, "C118–O146": 1.45, "Zr112–C117": 2.97, "Zr112–C118": 3.01}, "stiff_vibrations_per_cm": [1327, 1338, 1342, 3030, 3070, 3176, 3202], "bonded_neighbours_Å": {"Zr112": "O140 1.92, O105 2.04, 8 C at 2.45 to 2.62", "C117": "H124 1.09, O144 1.46, C116 1.50, C118 1.57", "C118": "H125 1.09, O146 1.45, C113 1.50, C117 1.57", "O144": "C117 1.46, O145 1.47", "O146": "O145 1.42, C118 1.45"}, "bader_charges_e": {"Zr112": 2.33, "C117": 0.4, "C118": 0.43, "O144": -0.57, "O146": -0.5, "sum over the atoms from the gas": -1.13}, "gap_eV": {"r²SCAN+rVV10": 3.15, "HSE06-D3(BJ)": 3.94}, "dipole_e_Å": 0.57}]}, "structures": {"about": "Positions in Å of the reacting groups and the atoms that hold them, with the vacuum along +z. The slab is periodic in its plane, so two bonded atoms may be printed a cell apart. The minima and saddles are r²SCAN+rVV10's.", "the path's start": "Zr112 4.61 12.36 16.19; C113 5.26 14.48 17.57; C116 5.27 14.70 15.29; C117 6.47 14.08 15.65; C118 6.50 13.99 17.07; H124 7.23 13.73 14.97; H125 7.28 13.53 17.66; O144 8.74 15.97 15.10; O145 8.87 15.83 16.44; O146 7.77 15.95 17.08", "saddle 1": "Zr112 4.71 12.46 16.18; C113 5.43 14.65 17.47; C116 5.33 14.77 15.18; C117 6.56 14.20 15.50; C118 6.71 14.25 16.94; H124 7.29 13.83 14.81; H125 7.45 13.69 17.49; O144 8.73 15.96 15.09; O145 8.82 15.81 16.45; O146 7.66 15.90 17.03", "saddle 2": "Zr112 4.84 12.50 16.20; C113 5.66 14.63 17.44; C116 5.65 14.73 15.14; C117 6.95 14.31 15.46; C118 7.08 14.41 16.98; H124 7.55 13.64 14.86; H125 7.67 13.63 17.46; O144 8.40 15.71 15.15; O145 8.89 15.72 16.44; O146 7.71 15.70 17.28", "the path's end": "Zr112 4.53 12.33 16.25; C113 5.26 14.26 17.58; C116 5.30 14.66 15.31; C117 6.71 14.25 15.64; C118 6.71 14.18 17.20; H124 7.10 13.36 15.15; H125 7.31 13.36 17.61; O144 7.63 15.34 15.34; O145 8.40 15.50 16.58; O146 7.36 15.43 17.55"}, "notes_on_the_results": {"doubts": ["The program warned of the electronic state or energy of the path's start (changed order)."]}, "run_times": ["search for the lowest product with the learned potential PET-MAD and D3(BJ), 2 runs (146 to 148 atoms): 781 to 922 s each on 16 vCPUs (AMD EPYC).", "first guesses at the step's saddles with the learned potential PET-MAD and D3(BJ), 2 runs (146 to 148 atoms): 397 to 817 s each on 16 vCPUs (AMD EPYC, Intel Xeon).", "relaxations with a learned potential, and not DFT, 3 runs (143 to 146 atoms): 20 to 66 s each on one shared H100.", "checks of the proposed structures with the learned potential PET-MAD and D3(BJ), 3 runs (146 to 148 atoms): 49 to 318 s each on 8 vCPUs (AMD EPYC).", "r²SCAN+rVV10 relaxation in our DFT code, with the learned potential PET-MAD choosing the steps, 14 runs (112 to 146 atoms): 32 to 378 s each on 16 vCPUs (AMD EPYC, Intel Xeon).", "r²SCAN+rVV10 single point in our DFT code, with a search for lower electronic states, 21 runs (112 to 146 atoms): 43 to 632 s each on 16 vCPUs (AMD EPYC, Intel Xeon, Intel Xeon 6975P-C).", "r²SCAN+rVV10 relaxation of a molecule in our DFT code, with the learned potential PET-MAD choosing the steps (36 atoms): 152 s on 16 vCPUs (Intel Xeon).", "r²SCAN+rVV10 single point of a molecule in our DFT code, with a search for lower electronic states (36 atoms): 41 s on 16 vCPUs (AMD EPYC).", "search for the step's paths with the learned potential PET-MAD and D3(BJ) (146 atoms): 7,031 s on 16 vCPUs (AMD EPYC).", "searches for saddles and their ends with a learned potential, and not DFT, 3 runs (146 atoms): 12 to 147 s each on one shared H100.", "r²SCAN+rVV10 relaxation of a molecule in our DFT code, with the learned potential PET-MAD choosing the steps, 2 runs (3 atoms): 18 to 55 s each on 8 vCPUs (AMD EPYC).", "r²SCAN+rVV10 single point of a molecule in our DFT code, with a search for lower electronic states, 3 runs (3 atoms): 31 to 57 s each on 8 vCPUs (AMD EPYC).", "r²SCAN+rVV10 search for saddles and their ends in our DFT code, with the learned potential PET-MAD choosing the steps (146 atoms): 7,043 s on 16 vCPUs (Intel Xeon).", "rev-vdW-DF2 single point in our DFT code, with a search for lower electronic states, 2 runs (143 to 146 atoms): 133 to 147 s each on 16 vCPUs (Intel Xeon).", "RPBE single point in our DFT code, with a search for lower electronic states, 2 runs (143 to 146 atoms): 34 to 52 s each on 16 vCPUs (AMD EPYC, Intel Xeon).", "HSE06-D3(BJ) single point in our DFT code, with a search for lower electronic states, 2 runs (143 to 146 atoms): 15 to 17 s each on one H100.", "ωB97M-V single point in our DFT code, with a search for lower electronic states (146 atoms): 45 s on one H100.", "rev-vdW-DF2 single point of a molecule in our DFT code, with a search for lower electronic states (3 atoms): 19 s on 8 vCPUs (AMD EPYC).", "RPBE single point of a molecule in our DFT code, with a search for lower electronic states (3 atoms): 10 s on 8 vCPUs (AMD EPYC).", "HSE06-D3(BJ) single point of a molecule in our DFT code, with a search for lower electronic states (3 atoms): 12 s on 8 vCPUs (AMD EPYC).", "rev-vdW-DF2 single points on 5 structures in our DFT code, with a search for lower electronic states (146 atoms): 327 s on 16 vCPUs (AMD EPYC).", "RPBE single points on 5 structures in our DFT code, with a search for lower electronic states (146 atoms): 184 s on 16 vCPUs (AMD EPYC).", "HSE06-D3(BJ) single points on 5 structures in our DFT code, with a search for lower electronic states (146 atoms): 118 s on one H100.", "r²SCAN+rVV10 single points on 5 structures in our DFT code, with a search for lower electronic states (146 atoms): 1,088 s on 16 vCPUs (AMD EPYC).", "r²SCAN+rVV10 force constants by finite differences in our DFT code, 6 runs (143 to 146 atoms): 577 to 3,814 s each on 16 vCPUs (AMD EPYC, Intel Xeon).", "r²SCAN+rVV10 force constants by finite differences in our DFT code (3 atoms): 103 s on 8 vCPUs (AMD EPYC).", "single points of a molecule or a capped cluster in HSE06-D3(BJ), ωB97M-V, r²SCAN+rVV10, in a triple-zeta basis, in our DFT code, 4 runs (25 to 28 atoms): 53 to 297 s each on 8 vCPUs (Intel Xeon)."]}